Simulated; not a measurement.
{"formula": "MoTe2", "space_group": "P6_3/mmc", "property": "a dopant's or impurity's charge states, levels and formation energy", "of": {"defect": "interstitial Ni"}, "series": ["Guests between the atoms in MoTe2 (P6_3/mmc)", "Ni between the atoms in different crystals"], "results": {"r²SCAN+rVV10": {"method": {"name": "r²SCAN+rVV10 supercell at one k-point, searched from several starting structures in PBEsol, corrected for its size, and set against HSE06's band edges, with the energies of the states that are stable or nearly so from a larger supercell of 114 atoms at four k-points", "program": "VASP 6.6.1 for the supercells and the alignment of the band edges, and our DFT code for the host's permittivities, gap in HSE06 and competing phases, with our own scripts for the search, the relaxations and the size correction", "known_error": "As it's run here, against 10 measured levels of interstitials (all in Si or Ge), this method was 0.08 eV off on average, or 7% of the gap (18% at worst), where guessing mid-gap is 27% off. Any that it didn't find in the gap (2) count as at its edge. That passed our mark. The tests of the method as it's run here weren't blind: the calculation, and our rules for which values count, were refined after results on those cases had been seen, though nothing was fitted to them. Formation energies were checked only for 8 interstitial 3d metals in Si, and were 0.43 eV (16%) from measured ones on average, and mostly too low.", "formation_energies": "They are VASP's, all raised by 0.02 eV, which is our DFT code's difference from it on single points at a charge of 0, each with its own elements. That is because VASP's PAW files here are lighter."}, "values": {"host_band_gap_in_HSE06_eV": 1.19, "stable_charges": [1, 0], "transition_levels": [{"charges": "+1/0", "above_valence_band_eV": 0.3, "below_conduction_band_eV": 0.89}], "formation_energy_with_fermi_level_at_valence_band_top_eV": {"+2": 0.74, "+1": 0.54, "0": 0.84, "-1": 2.1, "-2": 3.38}, "formation_energy_with_fermi_level_in_mid_gap_eV": 0.84, "growth_for_these_energies": {"favours_the_defect": "most", "chemical_potentials_from_elements_at_0_K_eV": {"Ni": -0.07}, "in_equilibrium_with": ["solid Ni₃Te₄ (structure by analogy)", "solid NiMo₆Te₈ from the Materials Project"]}, "unpaired_electrons": {"+1": 1, "0": 0}, "capture_of_a_carrier": {"check_of_the_relaxation_energy": {"method": "r²SCAN+rVV10 in VASP, on its own structures, corrected for each cell's size", "in_the_first_supercell_at_one_k_point_eV": 0.05, "in_114_atoms_with_four_k_points_eV": 0.04}, "charge_before": 1, "captures": "electron", "zero_phonon_line_eV": 0.89, "relaxation_energy_eV": 0.05, "mean_phonon_energy_meV": null, "huang_rhys_factor": null, "classical_barrier_to_nonradiative_capture_eV": null, "emission_peak_if_radiative_eV": 0.84, "emission_width_at_300_K_eV": 0.12}}, "bader_charges": {"method": "Bader's partition of r²SCAN+rVV10's density in our DFT code, on VASP's structures and spins, in units of e. They are usually much smaller than formal charges.", "by_the_cell's_charge": {"+1": {"guest": 0.0, "nearest_neighbours": [{"element": "Mo", "count": 1, "mean_charge": 0.69, "in_the_perfect_crystal": 0.68}, {"element": "Te", "count": 4, "mean_charge": -0.3, "in_the_perfect_crystal": -0.34}]}, "0": {"guest": -0.05, "nearest_neighbours": [{"element": "Mo", "count": 1, "mean_charge": 0.69, "in_the_perfect_crystal": 0.68}, {"element": "Te", "count": 4, "mean_charge": -0.32, "in_the_perfect_crystal": -0.34}]}}}, "second_code": {"method": "Our DFT code repeated the stable states in r²SCAN+rVV10 as single points on VASP's structures and spins, with its own PAW files and its own energies of the elements. It then searched each for a lower electronic state, with the spin free and the atoms held. The structures, the band edges, any change in a larger supercell and any hydrogen-like estimate are taken from the first calculation, so those aren't checked.", "levels_above_valence_band": {"(+1/0)": {"VASP_eV": 0.3, "dft_eV": 0.31, "difference_as_percent_of_the_gap": 1.1}}, "formation_energy_from_the_elements_in_mid_gap": {"VASP_eV": 0.76, "dft_eV": 0.77, "difference_as_percent": 2.1}, "search_by_charge": {"+1": "It found no state more than 0.05 eV lower.", "0": "It found no state more than 0.05 eV lower."}}, "g0w0": {"method": "Our DFT code ran G₀W₀ from r²SCAN, without spin–orbit coupling, on the host's own cell, with a k-mesh of 5×5×2, and on the defect's closed shells, with the supercell's 54 sites and one k-point. A closed shell's quasiparticle gives the level with the atoms held, and our own code corrects that for the cell's size, taking its charge as a point. It also adds the change that treating the layers as dielectric slabs makes to r²SCAN+rVV10's level in that cell. VASP's energy of the relaxation that follows is added where an electron leaves, and subtracted where one arrives. A level that takes several electrons at once is the mean of its steps. These levels weren't converged in the cell's size or checked against measurements, and a d or f level can depend strongly on the functional from which G₀W₀ starts.", "host's_gap_eV": 1.09, "levels": {"(+1/0)": {"r²SCAN+rVV10's_level_as_percent_of_HSE06's_gap": 25, "G₀W₀'s_level_above_its_valence_band_eV": 0.13, "as_percent_of_its_gap": 12, "steps": [{"from_charge": 0, "to_charge": 1, "G₀W₀'s_level_with_the_atoms_held_eV": 0.12, "r²SCAN+rVV10's_relaxation_energy_eV": 0.04, "change_in_a_larger_supercell_eV": -0.03}]}}}}, "HSE06": {"method": {"name": "HSE06 supercell at one k-point, with the atoms relaxed from where r²SCAN+rVV10 left them after a search in PBEsol, and also from where the other hybrid did, and corrected for its size, with r²SCAN+rVV10's changes of energy in a larger supercell of 114 atoms at four k-points", "program": "Our DFT code, after the semilocal runs in VASP 6.6.1, with our own scripts for the search, the relaxations and the size correction", "known_error": "As it's run here, against 9 measured levels of interstitials (all in Si or Ge), this method was 0.13 eV off on average, or 12% of the gap (28% at worst), where guessing mid-gap is 26% off. Any that it didn't find in the gap (2) count as at its edge. That missed our pass mark, since it lacked over a fifth of the levels. It gave no value for 1 more. The tests of the method as it's run here weren't blind: the calculation, and our rules for which values count, were refined after results on those cases had been seen, though nothing was fitted to them."}, "values": {"host_band_gap_eV": 1.21, "stable_charges": [1, 0, -1, -2], "transition_levels": [{"charges": "+1/0", "above_valence_band_eV": 0.5, "below_conduction_band_eV": 0.71}, {"charges": "0/-1", "above_valence_band_eV": 1.07, "below_conduction_band_eV": 0.13}, {"charges": "-1/-2", "above_valence_band_eV": 1.11, "below_conduction_band_eV": 0.1}], "capture_of_a_carrier": {"check_of_the_relaxation_energy": {"method": "r²SCAN+rVV10 in VASP, on its own structures, corrected for each cell's size", "in_the_first_supercell_at_one_k_point_eV": 0.05, "in_114_atoms_with_four_k_points_eV": 0.04}, "charge_before": 1, "captures": "electron", "zero_phonon_line_eV": 0.71, "relaxation_energy_eV": 0.13, "mean_phonon_energy_meV": 22, "huang_rhys_factor": 6.1, "classical_barrier_to_nonradiative_capture_eV": 0.64, "emission_peak_if_radiative_eV": 0.58, "emission_width_at_300_K_eV": 0.2}}}, "DD-RSH-CAM": {"method": {"name": "DD-RSH-CAM supercell at one k-point, with the atoms relaxed from where r²SCAN+rVV10 left them after a search in PBEsol, and also from where the other hybrid did, and corrected for its size, with r²SCAN+rVV10's changes of energy in a larger supercell of 114 atoms at four k-points", "program": "Our DFT code, after the semilocal runs in VASP 6.6.1, with our own scripts for the search, the relaxations and the size correction", "known_error": "As it's run here, against 9 measured levels of interstitials (all in Si or Ge), this method was 0.23 eV off on average, or 20% of the gap (54% at worst), and mostly too high, where guessing mid-gap is 26% off. Any that it didn't find in the gap (2) count as at its edge. That missed our pass mark, since it lacked over a fifth of the levels. It gave no value for 1 more. The tests of the method as it's run here weren't blind: the calculation, and our rules for which values count, were refined after results on those cases had been seen, though nothing was fitted to them."}, "values": {"host_band_gap_eV": 1.14, "stable_charges": null, "transition_levels": [{"charges": "+2/+1", "above_valence_band_eV": 0.46, "below_conduction_band_eV": 0.68}, {"charges": "+1/-2", "above_valence_band_eV": null, "below_conduction_band_eV": null}], "capture_of_a_carrier": {"charge_before": 2, "captures": "electron", "zero_phonon_line_eV": 0.68, "relaxation_energy_eV": 0.01, "mean_phonon_energy_meV": null, "huang_rhys_factor": null, "classical_barrier_to_nonradiative_capture_eV": null, "emission_peak_if_radiative_eV": 0.67, "emission_width_at_300_K_eV": 0.05}}}}, "agreement": "The functionals r²SCAN+rVV10 and HSE06 agree that this defect can turn positive (a donor level), but not on whether it can also turn negative (an acceptor level): in r²SCAN+rVV10 it is stable at a charge of +1 and 0; in HSE06 at +1, 0, −1 and −2. A level counts here however deep it is, and needn't dope the crystal. The defect has no settled list of charges in DD-RSH-CAM. The one level that can be compared is (+1/0): r²SCAN+rVV10 and HSE06 put it 25% and 41% of the way up their gaps, and differ by 16% of the gap. Levels that aren't settled in DD-RSH-CAM are left out of this comparison, and may differ more. These results aren't independent: the hybrids start from r²SCAN+rVV10's structures and spins, or from each other's, and try no other charge, and r²SCAN+rVV10 takes HSE06's band edges. At a charge of +2 the two hybrids ended in different structures. Each tried the other's only where its notes say so, and no value of r²SCAN+rVV10's comes from either. At a charge of +2 their spins differ, with a net moment of 0 μB in r²SCAN+rVV10, 0 μB in HSE06 and 2 μB in DD-RSH-CAM.", "formation_energy_from_the_elements_in_mid_gap": {"about": "The guest comes from its element at 0 K, and any atom that it replaces returns to its own, so no compound limits their chemical potentials. The Fermi level is in the middle of HSE06's gap, and each method has its own lowest charge there. The elements have r²SCAN's structures and magnetic orders in each method, but for weak moments and moves worth under 0.05 eV, and any change that r²SCAN found in a larger supercell is added in each. Unless it's noted otherwise, the r²SCAN and rev-vdW-DF2 values are VASP's, shifted by our DFT code's difference from it on single points in r²SCAN. The HSE06 value comes from the same code and supercells as its levels, with no dispersion forces. The rev-vdW-DF2 value comes from single points in VASP on r²SCAN's structures and spins, at each charge within 0.5 eV of the lowest in r²SCAN. HSE06's and rev-vdW-DF2's formation energies haven't been checked against measurements. HSE06's value rests on elemental Ni, and a hybrid is poorly suited to a magnetic metal.", "r²SCAN+rVV10": {"program": "VASP, shifted towards our DFT code", "charge": 0, "energy_eV": 0.77}, "HSE06": {"program": "our DFT code", "charge": 0, "energy_eV": 0.67, "by_charge_with_fermi_level_at_valence_band_top_eV": {"+1": 0.17, "0": 0.67, "−1": 1.74, "−2": 2.85}}, "rev-vdW-DF2": {"program": "VASP, shifted towards our DFT code", "charge": 0, "energy_eV": 0.74}, "agreement": {"on_the_sign": "they agree", "spread_eV": 0.1, "spread_as_percent_of_the_mean_size": 14}}, "explaining_quantities": {"about": "These are for the first supercell, and the charges that came out stable, except those whose energy is only an estimate. Each functional relaxes from the last one's structure, and stops once it's predicted to gain under 8 meV more (16 in r²SCAN, after its first step), so distances may be a few hundredths of an Å off its own minimum, or still the last one's. One k-point can split bonds that should be equal, by as much as 6% for a soft centre in a narrow gap, and so a splitting of that size doesn't show a real distortion. A guest's move off its site may be false too. Orbitals are Kohn–Sham ones at the supercell's one k-point, which misses the band edges, and count from that functional's own valence-band top with no correction for the cell's charge, so they aren't transition levels. The nearest atoms needn't all be bonded.", "host_band_edges_on_r²SCAN+rVV10's_structure_with_the_mean_potentials_aligned": {"r²SCAN+rVV10": {"valence_band_top_eV": 0.0, "conduction_band_bottom_eV": 0.86}, "HSE06": {"valence_band_top_eV": -0.25, "conduction_band_bottom_eV": 0.94}}, "host_static_permittivity_in_r²SCAN_principal_values": [8.9, 20.4, 20.4], "r²SCAN+rVV10": {"moments_and_shares": "within VASP's atomic spheres", "by_charge": {"+1": {"nearest_atoms_Å": {"Te": [2.4, 2.4, 2.41, 2.42], "Mo": [2.8]}, "largest_move_of_a_host_atom_Å": 0.12, "the_cell's_moment_μB": 1, "moment_on_the_guest_μB": 0.3, "highest_filled_orbital": {"eV": -0.04, "percent_on_the_guest": 10}, "lowest_empty_orbital": {"eV": 0.2, "percent_on_the_guest": 24}}, "0": {"no_atom_moved_in_this_functional": true, "nearest_atoms_Å": {"Te": [2.4, 2.42, 2.42, 2.42], "Mo": [2.78]}, "largest_move_of_a_host_atom_Å": 0.15, "the_cell's_moment_μB": 0, "highest_filled_orbital": {"eV": 0.11, "percent_on_the_guest": 22}, "lowest_empty_orbital": {"eV": 1.11, "percent_on_the_guest": 2}}}}, "HSE06": {"moments_and_shares": "Hirshfeld's and Voronoi's, in our DFT code", "by_charge": {"+1": {"nearest_atoms_Å": {"Te": [2.47, 2.47, 2.47, 2.48], "Mo": [2.9]}, "largest_move_of_a_host_atom_Å": 0.12, "the_cell's_moment_μB": 1, "moment_on_the_guest_μB": 0.78, "highest_filled_orbital": {"eV": -0.15, "percent_on_the_guest": 1}, "lowest_empty_orbital": {"eV": 1.05, "percent_on_the_guest": 22}}, "0": {"no_atom_moved_in_this_functional": true, "nearest_atoms_Å": {"Te": [2.42, 2.43, 2.43, 2.45], "Mo": [2.78]}, "largest_move_of_a_host_atom_Å": 0.15, "the_cell's_moment_μB": 0, "highest_filled_orbital": {"eV": 0.11, "percent_on_the_guest": 16}, "lowest_empty_orbital": {"eV": 1.47, "percent_on_the_guest": 2}}, "-1": {"nearest_atoms_Å": {"Mo": [2.38, 2.38, 2.4], "Te": [2.44, 2.45, 2.45]}, "largest_move_of_a_host_atom_Å": 0.27, "the_cell's_moment_μB": 1, "moment_on_the_guest_μB": 0.12, "highest_filled_orbital": {"eV": 0.77, "percent_on_the_guest": 8}, "lowest_empty_orbital": {"eV": 1.42, "percent_on_the_guest": 5}}, "-2": {"nearest_atoms_Å": {"Mo": [2.41, 2.41, 2.43], "Te": [2.42, 2.43, 2.44]}, "largest_move_of_a_host_atom_Å": 0.29, "the_cell's_moment_μB": 2, "moment_on_the_guest_μB": 0.23, "highest_filled_orbital": {"eV": 0.97, "percent_on_the_guest": 8}, "lowest_empty_orbital": {"eV": 1.39, "percent_on_the_guest": 0}}}}, "DD-RSH-CAM": {"moments_and_shares": "Hirshfeld's and Voronoi's, in our DFT code", "by_charge": {"+2": {"is_settled": false, "nearest_atoms_Å": {"Te": [2.74, 2.74, 2.74, 2.74, 2.75, 2.75]}, "largest_move_of_a_host_atom_Å": 0.08, "the_cell's_moment_μB": 2, "moment_on_the_guest_μB": 1.73, "highest_filled_orbital": {"eV": -0.1, "percent_on_the_guest": 0}, "lowest_empty_orbital": {"eV": 1.02, "percent_on_the_guest": 11}}, "+1": {"is_settled": false, "nearest_atoms_Å": {"Te": [2.51, 2.52, 2.53, 2.53], "Mo": [2.99]}, "largest_move_of_a_host_atom_Å": 0.19, "the_cell's_moment_μB": 1, "moment_on_the_guest_μB": 0.96, "highest_filled_orbital": {"eV": -0.1, "percent_on_the_guest": 0}, "lowest_empty_orbital": {"eV": 1.23, "percent_on_the_guest": 5}}, "-2": {"is_settled": false, "nearest_atoms_Å": {"Mo": [2.45, 2.45, 2.46], "Te": [2.49, 2.5, 2.5, 2.98, 2.99, 2.99]}, "largest_move_of_a_host_atom_Å": 0.35, "the_cell's_moment_μB": 2, "moment_on_the_guest_μB": 1.22, "highest_filled_orbital": {"eV": 0.86, "percent_on_the_guest": 4}, "lowest_empty_orbital": {"eV": 1.34, "percent_on_the_guest": 0}}}}}, "structure": {"host": {"relaxed_in": "r²SCAN+rVV10", "relaxed_by": "our DFT code", "cell": {"a": 3.542, "c": 14.181}, "sites": [["Mo", "2c", "1/3", "2/3", 0.25], ["Te", "4f", "1/3", "2/3", 0.6235]], "starting_structure": "a measured one from the Crystallography Open Database"}, "defect_in_r²SCAN+rVV10": {"supercell_vectors_Å": [[10.627, 0.0, 0.0], [5.313, 9.203, 0.0], [0.0, 0.0, 14.181]], "the_16_nearest_atoms_from_the_guest_by_charge_Å": {"+1": [["Te", -1.86, -1.07, 1.07], ["Te", 1.88, -1.06, 1.06], ["Te", 0.02, 2.16, 1.06], ["Te", 0.01, 0.0, -2.42], ["Mo", 0.0, 0.0, 2.8], ["Te", 0.01, -4.09, 1.08], ["Te", -3.53, 2.06, 1.08], ["Te", -3.54, 0.0, -2.35], ["Te", -1.77, -3.06, -2.35], ["Te", 3.56, 2.06, 1.08], ["Te", -1.76, 3.08, -2.35], ["Te", 1.79, -3.07, -2.35], ["Te", 3.55, 0.0, -2.35], ["Te", 1.78, 3.08, -2.35], ["Mo", -1.78, 3.08, 2.87], ["Mo", 1.77, -3.08, 2.87]], "0": [["Te", -1.87, -1.08, 1.05], ["Te", 0.04, 2.18, 1.05], ["Te", 1.91, -1.06, 1.05], ["Te", 0.02, 0.01, -2.42], ["Mo", 0.01, 0.01, 2.78], ["Te", 0.02, -4.08, 1.09], ["Te", -3.52, 2.06, 1.09], ["Te", -3.52, 0.01, -2.4], ["Te", -1.75, -3.06, -2.4], ["Te", 3.58, 2.06, 1.09], ["Te", -1.76, 3.08, -2.4], ["Te", 1.8, -3.07, -2.4], ["Te", 1.8, 3.08, -2.4], ["Te", 3.57, 0.01, -2.4], ["Mo", -1.77, 3.08, 2.89], ["Mo", -3.54, 0.03, 2.9]]}}}, "notes": {"on all the methods": ["Charges from +4 to −2 were calculated, in a supercell of 54 atoms whose images lie 10.6 Å apart. There, at one mean-value k-point, away from Γ, VASP relaxed 86 defect structures with PBEsol, and then, with r²SCAN+rVV10, the best at each charge that the defect held. A relaxation stops, often at its first step in the second functional, once it is predicted to gain under 4 meV more in the first or 8 meV in the second (16 after its first step), and that gain is counted. One that runs out of steps may have up to 50 meV left. The size correction (after Kumagai and Oba) uses a static permittivity of 9 to 20 by axis. That correction takes the crystal as uniform, and served for the search's comparisons of sites, structures and spins in PBEsol and r²SCAN+rVV10, and for relaxation energies. For the formation energies and levels it was then replaced, in each functional and supercell, by a like correction for a Gaussian charge in a stack of dielectric slabs, one for each layer, with 0.5 Å of vacuum between them and the same overall permittivities. That includes a dipole across the nearest gap between layers, whose size was matched to the far atoms' potentials. None of the tests against measurements used the slabs. Of the structures in PBEsol, 48 began from random places, at charges of +2, +1, 0 and −1, and 14 of these came to no usable end. Where PBEsol left other forms near the best there, the lowest few were relaxed in r²SCAN+rVV10 too. Last, five in PBEsol began from the best structure of a nearby charge. That stage found no clearly lower state that is counted. Afterwards the best structure was relaxed again in r²SCAN+rVV10 with another net moment: 2 μB at −2. Such starting structures were picked by the spins that a hybrid or a second code had found in a first pass, by close d orbitals, or by the next charge's new spin. That gave a lower state, in the first supercell by 0.21 eV at −2 (from 0 to 2 μB).", "Only its likeliest places and some random ones were calculated, so a lower one may have been missed.", "A guest that takes a host atom's site, and leaves that atom between the others, can count as this defect too, but the search often misses such forms. The values aren't compared with those of the two as separate defects, which may cost less.", "Only the nearest neighbours are listed, so longer bonds may be left out.", "Every value leaves out spin–orbit coupling, which in r²SCAN+rVV10 hardly changes the host's gap.", "The host was relaxed with its symmetry kept. On a coarser k-mesh that both codes took, VASP's gap with the supercell's PAW files differs from our DFT code's in HSE06 by −0.004 eV (−0.3%), and in DD-RSH-CAM by +0.008 eV (+0.7%).", "DD-RSH-CAM's share of exact exchange comes from the electronic permittivity in r²SCAN, and wasn't made self-consistent. Fitted to the screening in the random-phase approximation on r²SCAN's bands, its inverse range is 1.32 Å⁻¹.", "The search can still miss a lower structure. In 91 settled defects of a random sample, twelve further random starting structures at each charge that they held lowered the least energy at some Fermi level by over 0.1 eV in 11, in r²SCAN's first supercell. The median of those falls was 0.4 eV (17% of the gap), and the largest 1.9 eV. Counting unstable charges too, 27 of 424 states fell by over 0.1 eV. This record's values include no such further random structures.", "To scale any error here, 0.1 eV is 8.4% of this crystal's gap in HSE06. The tests and other runs of ours that the methods' notes cite mostly used earlier builds of the programs."], "on r²SCAN+rVV10": ["Aligned by the mean electrostatic potential, HSE06's valence-band top lies 0.25 eV below r²SCAN+rVV10's, and its conduction-band bottom 0.08 eV above r²SCAN+rVV10's, whose gap is 0.86 eV with the supercell's settings. Unless it is said below, a deep level stays put while those edges move, so its depth changes by that edge's shift.", "With r²SCAN+rVV10, VASP also relaxed the states that are stable or nearly so in a larger supercell, of 114 atoms whose images lie 15.4 Å apart, and corrected them likewise. That changed their energies by 0.00 eV at +1, −0.03 eV at 0, −0.16 eV at −1 and −0.23 eV at −2. In that cell they and the perfect crystal were last relaxed with four k-points in place of one, which by itself changed their energies by up to 0.01 eV. The results include those changes, while the structures and the relaxation that follows a capture are the first cell's. Any other charge takes the change of the nearest one that was repeated. Counting from the valence-band top, the first cell alone gave (+1/0) at 0.33 eV.", "Where one more hole or electron leaves the structure and the other spins much as they were, the number of such carriers that are taken to move with their band edge grows by at most one, and beyond the stable charges it doesn't fall. ", "No negative state was found to be stable in the gap (though the crossing (0/−1) lies only 0.07 eV inside the conduction band).", "At a charge of +1, with one unpaired electron, it has 4 Te at 2.41 Å and 1 Mo at 2.80 Å. At a charge of 0, it has 4 Te at 2.42 Å and 1 Mo at 2.78 Å.", "From its element at 0 K, whatever else that would form, it costs 0.07 eV less.", "At a charge of +1 the defect can capture an electron from the conduction-band bottom, which frees 0.89 eV. The atoms then move, by 2.5 amu^½ Å in mass-weighted distance, and give 0.05 eV to phonons, so the emission peaks at 0.84 eV. They relax too little within the cell for the phonons' energy to be told from noise, but by a classical estimate the band is 0.12 eV wide at half its height at 300 K. As it came, that energy is 21 meV, for a Huang–Rhys factor of 2.4, which is only for information. The two states' parabolas cross 3.6 eV up, which is the classical barrier to capture without light. Any error in HSE06's gap passes into these energies. This isn't the light of a transition within Ni's own d or f shells, which wasn't calculated. With so little relaxation the barrier can't be told from noise either. In our tests of an earlier version of this method in GaN, emission peaks were 0.15 to 0.9 eV too low, or 4 to 26% of its gap.", "Each layer's mean position in its plane was held, since in a supercell one defect can make whole layers slide, as it couldn't in a large crystal. Where Ni has a partly filled d or f shell, its levels are less sure, since r²SCAN misplaces such a shell.", "At a charge of +2, where it isn't stable, the last carriers may be the band's own, which only so small a cell holds near the defect.", "The chemical potentials rest on energies at 0 K in r²SCAN+rVV10, by our DFT code, of the elements, the host and any competing phases, each relaxed within its symmetry and searched for lower magnetic states in small cells. Those phases were picked from lists of known and predicted crystals by earlier calculations and learned potentials' estimates, so one may have been missed. Unmeasured cells that seem to be only the host with a little of the guest weren't counted.", "The potentials depend on a compound of which our lists have no measured structure. If it isn't really so stable, the defect would usually cost less."], "on HSE06": ["Our DFT code then relaxed the perfect cell and eight of the defect's structures in HSE06, on the same lattice but without dispersion forces. The perfect cell's atoms moved by up to 0.02 Å, which gained 0.14 eV, and the defect's structures were given the same moves beforehand. The valence-band top and the gap of 1.21 eV are HSE06's by our DFT code for the crystal's own cell, whose atoms were relaxed likewise, but on a k-mesh and with its symmetry kept. That widened the gap by 0.02 eV.", "At each structure's end our DFT code searched for a lower electronic state, with the net spin free. The atoms were held in that search, so it can miss a state that is lower only once they have moved. At a charge of +2 it found a state 0.10 eV lower, with a net moment of 0.0 μB, which isn't counted, since a carrier is in a band or a wide orbital there, which gains too much by exchange with itself in so small a cell. At a charge of 0 that search didn't finish.", "At a charge of +2 the defect was also relaxed from the structure and spin that it has in DD-RSH-CAM, which gave no clearly lower state that it holds tightly.", "With r²SCAN+rVV10, VASP also relaxed the states that are stable or nearly so in a larger supercell, of 114 atoms whose images lie 15.4 Å apart, and corrected them likewise. That changed their energies by 0.00 eV at +1, −0.03 eV at 0, −0.16 eV at −1 and −0.23 eV at −2. In that cell they and the perfect crystal were last relaxed with four k-points in place of one, which by itself changed their energies by up to 0.01 eV. HSE06 wasn't run in that cell, and its energies at those charges are given the same changes. Any other charge takes the change of the nearest one that was repeated.", "As the Fermi level rises through the gap, the defect's charge goes from +1 to 0, then −1, then −2. (+1/0) lies 0.50 eV above the valence-band top and 0.71 eV below the conduction-band bottom. (0/−1) lies 1.07 eV above the valence-band top and 0.13 eV below the conduction-band bottom. (−1/−2) lies 1.11 eV above the valence-band top and 0.10 eV below the conduction-band bottom.", "Counting from the valence-band top, the study from r²SCAN+rVV10's energies, in HSE06's gap of 1.19 eV on r²SCAN's structure, has (+1/0) at 0.30 eV.", "At a charge of +1, with one unpaired electron and 43% of the atoms' spin on one Ni, it has 4 Te at 2.47 Å and 1 Mo at 2.90 Å. At a charge of 0, it has 4 Te at 2.42 to 2.45 Å and 1 Mo at 2.78 Å. At a charge of −1, with one unpaired electron and 67% of the atoms' spin on five Mo, it has 3 Mo at 2.38 to 2.40 Å and 3 Te at 2.45 Å. At a charge of −2, with two unpaired electrons, it has 3 Mo at 2.42 Å and 3 Te at 2.43 Å.", "The defect's own relaxation in HSE06 gained 0.02 eV at +2, 0.09 eV at +1, 0.00 eV at 0, 0.00 eV at −1 and 0.02 eV at −2.", "At a charge of +1 the defect can capture an electron from the conduction-band bottom, which frees 0.71 eV. The atoms then move, by 2.3 amu^½ Å in mass-weighted distance, and give 0.13 eV to phonons, so the emission peaks at 0.58 eV. By the forces that set off that motion, the phonons' mean energy is 22 meV, and so the Huang–Rhys factor is 6.1. That makes the band 0.13 eV wide at half its height in the cold, and 0.20 eV at 300 K. The two states' parabolas cross 0.64 eV up, which is the classical barrier to capture without light. Any error in HSE06's gap passes into these energies. Stiff modes rule the phonons' mean energy, so the Huang–Rhys factor is a lower bound. This isn't the light of a transition within Ni's own d or f shells, which wasn't calculated. This hybrid's light, as it's calculated here, wasn't checked against measurement.", "Each layer's mean position in its plane was held, since in a supercell one defect can make whole layers slide, as it couldn't in a large crystal. Where Ni has a partly filled d or f shell, its levels are less sure, since its starting structures and spins come from semilocal functionals, and a hybrid too can misplace such a shell. That near the conduction-band bottom, and at so high a charge, (−1/−2) may not lie in the gap at all, given the error of the correction for the cell's size.", "The charge −1 is stable by only 0.02 eV, which is within this method's error, so it may not be stable at all."], "on DD-RSH-CAM": ["Our DFT code then relaxed the perfect cell and eight of the defect's structures in DD-RSH-CAM, on the same lattice but without dispersion forces. The perfect cell's atoms moved by up to 0.02 Å, which gained 0.09 eV, and the defect's structures were given the same moves beforehand. The valence-band top and the gap of 1.14 eV are DD-RSH-CAM's by our DFT code for the crystal's own cell, whose atoms were relaxed likewise, but on a k-mesh and with its symmetry kept. That widened the gap by 0.01 eV. DD-RSH-CAM's share of exact exchange falls from 100% at short range to 6% at long range, which is the inverse of the crystal's electronic permittivity, and is half way between at 0.4 Å. Where a band edge is made of d levels whose shell isn't full, DD-RSH-CAM's gap can be far too wide: by 1 to 3 eV in the monoxides from MnO to NiO (Liu et al., 2020, J. Phys.: Condens. Matter 32, 015502). In our tests it is 0.7 eV too wide in TiO₂, whose shell is empty, and in LiCoO₂, whose cobalt has no moment, it is 6.5 eV where HSE06 gives 4.2.", "At each structure's end our DFT code searched for a lower electronic state, with the net spin free. The atoms were held in that search, so it can miss a state that is lower only once they have moved. At a charge of 0 that search didn't finish.", "At a charge of +2 the defect was also relaxed from the structure and spin that it has in HSE06, which gave no clearly lower state that it holds tightly.", "With r²SCAN+rVV10, VASP also relaxed the states that are stable or nearly so in a larger supercell, of 114 atoms whose images lie 15.4 Å apart, and corrected them likewise. That changed their energies by 0.00 eV at +1, −0.03 eV at 0, −0.16 eV at −1 and −0.23 eV at −2. In that cell they and the perfect crystal were last relaxed with four k-points in place of one, which by itself changed their energies by up to 0.01 eV. DD-RSH-CAM wasn't run in that cell, and its energies at those charges are given the same changes. Any other charge takes the change of the nearest one that was repeated.", "As the Fermi level rises through the gap, the defect's charge seems to go from +2 to +1, then −2. (+2/+1) lies 0.46 eV above the valence-band top and 0.68 eV below the conduction-band bottom. (+1/−2) isn't settled: at a charge of 0, a further electron may well be held like the one before it, but this method can't show by how much. Whatever that state's energy, the charges +1 and −1 cross 1.10 eV above the valence-band top and 0.04 eV below the conduction-band bottom, so the donor level is at least that deep. The charge of −2 may not be stable at all, since the state at a charge of 0 may lie lower.", "Counting from the valence-band top, the study from r²SCAN+rVV10's energies, in HSE06's gap of 1.2 eV, has (+1/0) at 0.30 eV. That puts (+1/0) 0.89 eV below HSE06's conduction-band bottom.", "At a charge of +2, with two unpaired electrons and 63% of the atoms' spin on one Ni, it has 6 Te at 2.74 Å. At a charge of +1, with one unpaired electron and 50% of the atoms' spin on one Ni, it has 4 Te at 2.52 Å and 1 Mo at 2.99 Å. At a charge of −2, with two unpaired electrons and 47% of the atoms' spin on one Ni and one Mo, it has 3 Mo at 2.45 Å and 6 Te at 2.49 to 2.99 Å.", "The defect's own relaxation in DD-RSH-CAM gained 0.13 eV at +2, 0.27 eV at +1, 0.00 eV at 0, 0.14 eV at −1 and 0.18 eV at −2.", "At a charge of +2 the defect can capture an electron from the conduction-band bottom, which frees 0.68 eV. The atoms then rearrange, by 16.6 amu^½ Å in mass-weighted distance, and give 0.01 eV to phonons, so the emission peaks at 0.67 eV. An atom moves by 1.5 Å or more, even to the nearest copy of the final structure. They relax too little within the cell for the phonons' energy to be told from noise, but by a classical estimate the band is 0.05 eV wide at half its height at 300 K. Any error in DD-RSH-CAM's gap passes into these energies. One pair of parabolas doesn't describe so long a move, so the phonons' energy, the Huang–Rhys factor and the barrier can't be trusted. This isn't the light of a transition within Ni's own d or f shells, which wasn't calculated. With so little relaxation the barrier can't be told from noise either. This hybrid's light, as it's calculated here, wasn't checked against measurement. This capture's relaxation rests on one k-point in the first supercell, and has no usable check on more. ", "Each layer's mean position in its plane was held, since in a supercell one defect can make whole layers slide, as it couldn't in a large crystal. Where Ni has a partly filled d or f shell, its levels are less sure, since its starting structures and spins come from semilocal functionals, and a hybrid too can misplace such a shell.", "These further numbers aren't settled. By DD-RSH-CAM's own states, at +2, +1, 0, −1 and −2, (+1/−2) lies 0.06 eV below the conduction-band bottom, and (+1/0) lies 0.51 eV inside the conduction band."]}, "run_times": ["HSE06 single point, with a search for lower states, in our DFT code, 2 runs (54 to 55 atoms): 216 to 1,805 s each on 8 vCPUs (AMD EPYC, Intel Xeon).", "HSE06 relaxation, with a search for lower states, in our DFT code, 9 runs (54 to 55 atoms): 627 to 3,665 s each on 8 vCPUs (AMD EPYC, Intel Xeon).", "HSE06 band edges of the host in our DFT code, 2 runs (6 atoms): 15 to 16 s each on 16 vCPUs (AMD EPYC, Intel Xeon).", "HSE06 relaxation of the host's own cell in our DFT code (6 atoms): 12 s on 8 vCPUs (AMD EPYC).", "DD-RSH-CAM single point, with a search for lower states, in our DFT code (54 atoms): 2,193 s on 8 vCPUs (Intel Xeon).", "DD-RSH-CAM relaxation, with a search for lower states, in our DFT code, 10 runs (54 to 55 atoms): 416 to 20,823 s each on 8 vCPUs (AMD EPYC, Intel Xeon).", "DD-RSH-CAM band edges of the host in our DFT code, 2 runs (6 atoms): 11 to 21 s each on 16 vCPUs (AMD EPYC).", "DD-RSH-CAM relaxation of the host's own cell in our DFT code (6 atoms): 12 s on 8 vCPUs (AMD EPYC).", "DD-RSH-CAM single point, with a search for lower states, in our DFT code (55 atoms): 131 s on one H100.", "DD-RSH-CAM relaxation, with a search for lower states, in our DFT code (55 atoms): 69 s on one H100.", "HSE06 single point of a reference in our DFT code (1 atoms): 94 s on 8 vCPUs (AMD EPYC).", "r²SCAN+rVV10 single point, with a search for lower states, in our DFT code, 3 runs (54 to 55 atoms): 140 to 484 s each on 8 vCPUs (AMD EPYC, Intel Xeon).", "r²SCAN+rVV10 single point of a reference in our DFT code (1 atoms): 5 s on 8 vCPUs (AMD EPYC).", "G₀W₀ of the host in our DFT code (6 atoms): 30 s on 16 vCPUs (Intel Xeon).", "G₀W₀ of a doped supercell in our DFT code (55 atoms): 125 s on 16 vCPUs (Intel Xeon)."]}